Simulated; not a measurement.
{"formula": "Sr2Cu2FeAlO7", "space_group": "Ima2", "property": "magnetic ground state among collinear orders", "method": {"name": "r²SCAN+U (U = 2.5 eV on Fe)", "program": "dft", "known_error": "On oxides and halides with a U in our tests, it told rightly whether a magnet has a net moment or is an antiferromagnet in 158 of 184, missed measured ordered moments by 0.3 μB on average, and gave an order to 10 of 11 that really have none. Its competing phases and elements may have used any of our builds. Put on one zero, their energies agreed within 0.13 meV per atom in nine of ten, but about one magnetic run in fifty ended in another state."}, "notes": ["The moments are spins alone, and a site's is that within a sphere whose radius is about 0.4 of its atom's shortest bond.", "A label such as O4 counts that element's sites, in the structure's order.", "r²SCAN binds monovalent Cu in oxides too weakly against divalent Cu and the metal, by about 0.1 eV for each Cu atom in our test against measurement. So it makes Cu₂O unstable against CuO and Cu, though the real one is stable."], "caution": "Some of these results are doubtful; see the notes after them.", "structure": {"cell": {"a": 22.893, "b": 5.332, "c": 5.263}, "sites": [["Sr", "8c", 0.1483, 0.0117, 0], ["Cu", "8c", 0.0592, 0.5008, 0.0071], ["Fe", "4b", 0.25, 0.5648, 0.9555], ["Al", "4a", 0, 0, 0.0062], ["O", "4b", 0.25, 0.606, 0.5963], ["O", "8c", 0.0536, 0.1788, 0.1859], ["O", "8c", 0.0545, 0.6775, 0.3302], ["O", "8c", 0.1721, 0.0293, 0.5167]], "relaxed_in": "r²SCAN+U (U = 2.5 eV on Fe)", "starting_structure": "a calculated one from the Materials Project"}, "values": {"magnetic_order": "antiferromagnetic", "kind_of_order_is_decided_in_this_method": true, "net_moment_μB_per_formula_unit": 0.0, "site_moments_μB": {"Cu": [0.55, -0.55], "Fe": [3.7, -3.7], "O4": [0.17, -0.17]}, "list_of_orders": [{"order": "the ground state's order (spins opposed in all of the Cu–Cu pairs at 2.71 Å, all of the Fe–Fe pairs at 3.28 Å, all of the Cu–Cu pairs at 3.74 Å and none of the Cu–Fe pairs at 4.40 Å)", "energy_meV_per_magnetic_atom": -40}, {"order": "spins opposed in all of the Cu–Cu pairs at 2.71 Å, all of the Fe–Fe pairs at 3.28 Å, all of the Cu–Cu pairs at 3.74 Å and all of the Cu–Fe pairs at 4.40 Å", "energy_meV_per_magnetic_atom": -38}, {"order": "spins opposed in none of the Cu–Cu pairs at 2.71 Å, all of the Fe–Fe pairs at 3.28 Å, all of the Cu–Cu pairs at 3.74 Å and none of the Cu–Fe pairs at 4.40 Å", "energy_meV_per_magnetic_atom": -37}, {"order": "spins opposed in none of the Cu–Cu pairs at 2.71 Å, none of the Fe–Fe pairs at 3.28 Å, all of the Cu–Cu pairs at 3.74 Å and half of the Cu–Fe pairs at 4.40 Å", "energy_meV_per_magnetic_atom": 0}, {"order": "Cu opposed to Fe (spins opposed in none of the Cu–Cu pairs at 2.71 Å, none of the Fe–Fe pairs at 3.28 Å, none of the Cu–Cu pairs at 3.74 Å and all of the Cu–Fe pairs at 4.40 Å) (0.4 μB on Cu)", "energy_meV_per_magnetic_atom": 78}]}, "ground_state": {"method": "r²SCAN+U", "program": "dft", "energy_above_hull_meV_per_atom": 85}, "notes_on_the_results": {"notes": ["By their coarse meshes of k-points, the list's energies can be several meV off.", "The crystal's relaxation began in space group C2 with 26 atoms in the primitive cell, and ended within 0.03 Å of the higher symmetry of space group Ima2.", "Spins are opposed in all of the Cu–Cu pairs at 2.71 Å and in all of the Fe–Fe pairs at 3.29 Å. The pairs that O bridges at over 140° are Cu–O–Cu at 3.75 Å (147°), all opposed.", "This is the lowest state found from 19 collinear starts. The list's distances and energies, per Cu or Fe atom, are from rougher runs with fewer k-points, on the structure relaxed from parallel spins. With the two compared states relaxed and with the full k-points, this state lies 44 meV per Cu or Fe atom below the state that parallel spins led to. Some spins of a parallel start turned over by themselves, so there is no relaxed parallel state to compare with. The list leaves out further states, from −34 up. In the list, the state at +78 is a metal.", "The crystal has moments on Cu, which has no U, and in our tests on such compounds the gap in r²SCAN+U was typically a third of HSE06's."]}}